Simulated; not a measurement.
{"formula": "Cs3AuHF", "space_group": "P2_1/m", "property": "electric field gradients and quadrupole couplings", "method": {"name": "r²SCAN+rVV10", "program": "dft", "known_error": "These runs use's own PAW data, which differ from the ground state's."}, "notes": ["The gradients are for atoms at rest. Vzz is the tensor's principal value of largest size. A coupling is the size of eQVzz/h, for the isotope's tabulated quadrupole moment Q (Stone, IAEA, INDC(NDS)-0833, 2021). A site's number counts its element's sites in the structure's order.", "Spin–orbit coupling is left out, which can move the gradients at and beside Au. In our tests it moved some heavy elements' by next to nothing, and Bi's in Bi₂Se₃ by over half.", "Our tests had no ²H.", "The remaining notes are on the crystal's structure and ground state.", "In our tests on compounds of Rh, Ir, Pd, Pt or Au with oxygen or a halogen, the gap in r²SCAN+rVV10 was typically 30 to 50% narrower than HSE06's, which may itself be too wide."], "caution": "Some of these results are doubtful; see the notes after them.", "values": {"sites": {"Cs1": {"Vzz_1e21_V_per_m2": -6.18, "asymmetry": 0.03, "isotope": "133Cs", "quadrupole_coupling_size_MHz": 0.512, "highest_NQR_line_MHz": 0.11}, "Cs2": {"Vzz_1e21_V_per_m2": -7.38, "asymmetry": 0.21, "isotope": "133Cs", "quadrupole_coupling_size_MHz": 0.612, "highest_NQR_line_MHz": 0.131}, "Cs3": {"Vzz_1e21_V_per_m2": -4.63, "asymmetry": 0.58, "isotope": "133Cs", "quadrupole_coupling_size_MHz": 0.384, "highest_NQR_line_MHz": 0.079}, "Au": {"Vzz_1e21_V_per_m2": 1.23, "asymmetry": 0.23, "Vzz_axis": "at 47° to its shortest bond (to Cs)", "isotope": "197Au", "quadrupole_coupling_size_MHz": 16.3, "highest_NQR_line_MHz": 8.23}, "H": {"Vzz_1e21_V_per_m2": -0.022, "asymmetry": 0.57, "isotope": "2H", "quadrupole_coupling_size_MHz": 0.0015, "highest_NQR_line_MHz": 0.0013}, "F": {"Vzz_1e21_V_per_m2": -0.28, "asymmetry": 0.82}}}, "structure": {"cell": {"a": 8.05, "b": 4.599, "c": 11.457, "beta": 103.01}, "sites": [["Cs", "2e", 0.0634, 0.25, 0.1627], ["Cs", "2e", 0.5312, 0.25, 0.1547], ["Cs", "2e", 0.7122, 0.25, 0.526], ["Au", "2e", 0.1568, 0.25, 0.6852], ["H", "2e", 0.7394, 0.25, 0.9428], ["F", "2e", 0.3756, 0.25, 0.3527]], "relaxed_in": "r²SCAN+rVV10", "starting_structure": "a calculated one from the Alexandria database"}, "ground_state": {"method": "r²SCAN+rVV10", "program": "dft", "energy_above_hull_meV_per_atom": 57, "magnetic_order": "none"}, "notes_on_the_results": {"notes": ["By Löwdin's projections in the DFT code, Au's d orbitals hold 9.82 electrons, and dxy + dx²−y² − (dxz + dyz)/2 − dz² is 0.00, with z along the axis of Vzz. These counts move charge from anions to cations, so they compare only between sites with like neighbours, and to about 0.03 electron. A positive imbalance makes Vzz more positive, but uneven p orbitals, which aren't counted, often outweigh it.", "The gradient at Au is less sure than the known error says. Those of linear gold(I) were 11 to 38% too small, and those of square-planar gold(III) up to 1.9 mm/s off, most of all where the measured one is near zero.", "Where the asymmetry is near 1, Vzz's sign and axis say little.", "The remaining notes are on the crystal's structure and ground state.", "The crystal's relaxation moved far from the starting structure."]}, "run_times": {"this_property": ["r²SCAN+rVV10 single point with electric field gradients (12 atoms, 96 k-points): 50 s on 4 vCPUs (Intel Xeon).", "r²SCAN+rVV10 single point (12 atoms, 96 k-points): 43 s on 16 vCPUs (Intel Xeon).", "Together these used 15 vCPU-minutes."]}}